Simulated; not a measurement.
{"formula": "HfTiPd6", "space_group": "P4/mmm", "property": "magnetic ground state among collinear orders", "method": {"name": "r²SCAN", "program": "dft", "known_error": "On metals with no moment on V to Ni or in an f shell in our tests, it told rightly whether a magnet has a net moment or is an antiferromagnet in 4 of 7, gave moments to 7 of 18 that have no magnetic order, and made weak magnets' moments several times too large. Its competing phases and elements may have used any of our builds. Put on one zero, their energies agreed within 0.13 meV per atom in nine of ten, but about one magnetic run in fifty ended in another state."}, "notes": ["The moments are spins alone, and a site's is that within a sphere whose radius is about 0.4 of its atom's shortest bond.", "The values with spin–orbit coupling rest on a further run, with no atom moved and the spins started along c. All the others leave it out."], "caution": "Some of these results are doubtful; see the notes after them.", "structure": {"cell": {"a": 3.939, "c": 7.874}, "sites": [["Hf", "1a", 0, 0, 0], ["Ti", "1b", 0, 0, 0.5], ["Pd", "1c", 0.5, 0.5, 0], ["Pd", "1d", 0.5, 0.5, 0.5], ["Pd", "4i", 0, 0.5, 0.2551]], "relaxed_in": "r²SCAN", "starting_structure": "a calculated one from the Alexandria database"}, "values": {"magnetic_order": "antiferromagnetic", "kind_of_order_is_decided_in_this_method": false, "net_moment_μB_per_formula_unit": 0.0, "site_moments_μB": {"Ti": [0.26, -0.26]}, "with_spin_orbit": {"sizes_of_spin_moments_μB": {"Ti": 0.27}}, "without_it_on_the_same_k_points": {"sizes_of_spin_moments_μB": {"Ti": 0.27}}, "list_of_orders": [{"order": "the ground state's order (spins opposed in all of the Ti–Ti pairs at 3.94 Å and all at 7.87 Å)", "energy_meV_per_magnetic_atom": -1.5}, {"order": "spins opposed in all of the Ti–Ti pairs at 3.94 Å and none at 7.87 Å", "energy_meV_per_magnetic_atom": -0.6}, {"order": "spins opposed in none of the Ti–Ti pairs at 3.94 Å and all at 7.87 Å", "energy_meV_per_magnetic_atom": 0.0}, {"order": "parallel spins", "energy_meV_per_magnetic_atom": 0}]}, "ground_state": {"method": "r²SCAN", "program": "dft", "energy_above_hull_meV_per_atom": 12}, "notes_on_the_results": {"notes": ["By their coarse meshes of k-points, the list's energies can be several meV off.", "The magnetic order is undecided, since the lowest states are too close to rank with confidence. The values are for one of them. Spins are opposed in all of the Ti–Ti pairs at 3.94 Å and in none at 5.57 Å. The spins form alternating (111) layers, 2.6 Å apart. DFT often gives a metal weak moments that the real one lacks, so this one's may not be real.", "This is the lowest state found from seven collinear starts. The list's distances and energies, per Ti, are from rougher runs with fewer k-points, on the structure relaxed from parallel spins. With the full k-points, and relaxed only where that promised a gain, this state lies 1.0 meV per Ti below parallel spins. Relaxing this order promised next to no gain, so its structure is the one to which the parallel start relaxed. The list leaves out the state without moments, which lies at +7.8."]}}